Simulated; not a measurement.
{"formula": "Zr3Ir2AuZn3", "space_group": "P-62m", "property": "electric field gradients and quadrupole couplings", "method": {"name": "r²SCAN", "program": "dft", "known_error": "These runs use's own PAW data, which differ from the ground state's."}, "notes": ["The gradients are for atoms at rest. Vzz is the tensor's principal value of largest size. A coupling is the size of eQVzz/h, for the isotope's tabulated quadrupole moment Q (Stone, IAEA, INDC(NDS)-0833, 2021).", "Spin–orbit coupling is left out, which can move the gradients at and beside Ir and Au. In our tests it moved some heavy elements' by next to nothing, and Bi's in Bi₂Se₃ by over half."], "caution": "Some of these results are doubtful; see the notes after them.", "values": {"sites": {"Zr": {"Vzz_1e21_V_per_m2": 5.84, "asymmetry": 0.41, "isotope": "91Zr", "quadrupole_coupling_size_MHz": 24.9, "highest_NQR_line_MHz": 7.24}, "Ir": {"Vzz_1e21_V_per_m2": 34.0, "asymmetry": 0.0, "isotope": "191Ir", "quadrupole_coupling_size_MHz": 671, "highest_NQR_line_MHz": 336}, "Au": {"Vzz_1e21_V_per_m2": 24.0, "asymmetry": 0.0, "Vzz_axis": "along c", "isotope": "197Au", "quadrupole_coupling_size_MHz": 317, "highest_NQR_line_MHz": 159}, "Zn": {"Vzz_1e21_V_per_m2": 3.33, "asymmetry": 0.58, "isotope": "67Zn", "quadrupole_coupling_size_MHz": 9.82, "highest_NQR_line_MHz": 2.78}}}, "structure": {"cell": {"a": 7.338, "c": 3.336}, "sites": [["Zr", "3f", 0.4037, 0, 0], ["Ir", "2d", "1/3", "2/3", 0.5], ["Au", "1a", 0, 0, 0], ["Zn", "3g", 0.725, 0, 0.5]], "relaxed_in": "r²SCAN", "starting_structure": "a calculated one from the Open Quantum Materials Database"}, "ground_state": {"method": "r²SCAN", "program": "dft", "energy_above_hull_meV_per_atom": 12, "magnetic_order": "none"}, "notes_on_the_results": {"notes": ["By Löwdin's projections in the DFT code, Au's d orbitals hold 9.67 electrons, and dxy + dx²−y² − (dxz + dyz)/2 − dz² is −0.06, with z along the axis of Vzz. These counts move charge from anions to cations, so they compare only between sites with like neighbours, and to about 0.03 electron. A positive imbalance makes Vzz more positive, but uneven p orbitals, which aren't counted, often outweigh it.", "The gradient at Au is less sure than the known error says. Those of linear gold(I) were 11 to 38% too small, and those of square-planar gold(III) up to 1.9 mm/s off, most of all where the measured one is near zero.", "The gradient at Ir is less sure than the known error says.", "At Zr, Ir and Zn, a coarser mesh of k-points may change the gradient by up to a quarter, or by 0.04 × 10²¹ V/m² where it is small."]}, "run_times": {"this_property": ["r²SCAN single point with electric field gradients (9 atoms, 2,904 k-points): 59 s on 4 vCPUs (Intel Xeon).", "r²SCAN single point with electric field gradients on a coarser k-mesh as a check (9 atoms, 1,539 k-points): 98 s on 4 vCPUs (Intel Xeon).", "r²SCAN single point (9 atoms, 735 k-points): 34 s on 4 vCPUs (AMD EPYC).", "Together these used 13 vCPU-minutes."]}}